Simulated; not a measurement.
{"formula": "Pb5MnSb2O11", "space_group": "Cmcm", "property": "magnetocrystalline anisotropy and orbital moments", "method": {"name": "r²SCAN with spin–orbit coupling, by second variation with a local stand-in for r²SCAN's exchange–correlation kernel in the spins' response", "program": "dft", "known_error": "On insulators with first-row d³ or high-spin d⁵ ions in our tests, it missed the measured anisotropy by up to 0.35 meV per magnetic atom."}, "notes": ["In the calculated order, spins are opposed in all of the Mn–Mn pairs at 5.81 Å and in none at 7.36 Å. The real crystal's pattern can be another.", "Spin–orbit coupling is added to the collinear state by second variation. In r²SCAN the spin moments within atomic spheres are Mn ±4.26 μB. This calculation leaves out the U, so its moments and gap differ from the ground state's. Without spin–orbit coupling, and on a rough k-mesh, the gap is about 1.1 eV.", "The finest k-mesh has 216 points, with 305 empty bands and a smearing of 0.05 eV.", "The anisotropy is for 0 K, and includes the dipolar energy.", "The remaining notes are on the crystal's structure and ground state.", "In our tests on oxides of divalent Mn or Ni, the gap in r²SCAN with a U was mostly too narrow, by up to 1.8 eV.", "r²SCAN+U can choose the wrong magnetic order, or give one to a crystal that really has none."], "caution": "Some of these results are doubtful; see the notes after them.", "structure": {"cell": {"a": 9.113, "b": 11.569, "c": 10.98}, "sites": [["Pb", "4c", 0, 0.0015, 0.25], ["Pb", "8f", 0, 0.221, 0.0242], ["Pb", "8g", 0.2261, 0.7178, 0.25], ["Mn", "4c", 0, 0.4182, 0.25], ["Sb", "8e", 0.3251, 0, 0], ["O", "4c", 0, 0.201, 0.25], ["O", "8f", 0, 0.4387, 0.6016], ["O", "16h", 0.1611, 0.3622, 0.1081], ["O", "16h", 0.1844, 0.0774, 0.1074]], "relaxed_in": "r²SCAN+U (U = 1.7 eV on Mn)", "starting_structure": "a measured one from the Crystallography Open Database"}, "values": {"anisotropy_constant_MJ_per_m3": 0.011, "anisotropy_energy_meV_per_magnetic_atom": 0.02, "easy_axis": "a", "hard_axis": "b", "direction_is_clear_of_the_known_error": false}, "ground_state": {"method": "r²SCAN+U", "program": "dft", "energy_above_hull_meV_per_atom": 0, "magnetic_order": "antiferromagnetic"}, "notes_on_the_results": {"notes": ["The easiest direction comes out as a. Spins along c cost 0.0200 meV per magnetic atom more, and along b, the hardest, 0.1304. The barrier between the first two is K = 0.0111 MJ/m³, to within about 0.0204 from the k-points and their smearing. K is too near its error, so which direction is easier isn't settled.", "In meV per magnetic atom, the energy along c less that along a is made of −0.0044 from spin–orbit coupling in second variation and +0.0244 from the dipolar fields of every atom's moment, an anion's too (without a sample's shape). Half the change in each element's spin–orbit energy is Pb +0.0261, Mn −0.0138, Sb −0.0068, O −0.0011. That splits what two elements cause together equally between them, and would add up to the first part if second order were exact. Here the shares add up to +0.0043, which is far from it, so they are at best a rough guide to which element causes the anisotropy.", "Orbital moments within atomic spheres are all under 0.002 μB.", "The elements' parts nearly cancel, so second variation may be far off a self-consistent result."]}, "run_times": {"this_property": ["r²SCAN single point with force-theorem magnetic anisotropy, 2 runs (38 atoms, 3×3×3 k-mesh, spin-polarised): 3.0 min and 17 min (6×6×6 k-mesh for the non-self-consistent bands) on 16 vCPUs (AMD EPYC).", "pymatgen, Ewald sums of magnetic dipoles: 1 s on 4 vCPUs (AMD EPYC).", "Together these used 5.3 vCPU-hours."]}}